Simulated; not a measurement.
{"formula": "FeGa3", "space_group": "P4_2/mnm", "property": "sound speeds, the Debye temperature, and rough estimates of the thermal conductivity", "method": {"name": "Christoffel's equation for sound, starting from the crystal as relaxed in BLYP", "program": "dft", "run_in": "BLYP", "by_quantity": ["Debye temperature, longitudinal speed of sound, transverse speed of sound: BLYP, from the elastic constants"], "in_general": "The elastic constants, from strained cells in the ground state's own method, give the speeds and the Debye temperature. Cahill's model gives the conductivity of a glass, and Slack's formula a rough one for the crystal, with no scattering calculated and the anharmonicity guessed from Poisson's ratio. In our test on 51 measured crystals, with r²SCAN's elastic constants, Slack's was typically off by a factor of 2.6, either way. The ground state's own program gives the stresses. Our own scripts fit the elastic constants to them, and apply the published formulas."}, "structure": {"cell": {"a": 6.37, "c": 6.761}, "sites": [["Fe", "4f", 0.1597, 0.1597, 0], ["Ga", "4c", 0, 0.5, 0], ["Ga", "8j", 0.3454, 0.3454, 0.2641]], "relaxed_in": "BLYP", "starting_structure": "a measured one from the Crystallography Open Database"}, "values": {"longitudinal_sound_speed_of_a_polycrystal_in_km/s": 4.9, "shear_sound_speed_of_a_polycrystal_in_km/s": 2.89, "Debye_mean_of_the_sound_speeds_in_km/s": 3.19, "highest_sound_speed_in_any_direction_in_km/s": 5.16, "lowest_sound_speed_in_any_direction_in_km/s": 2.5, "acoustic_impedance_of_a_polycrystal_in_MRayl": 31.4, "Debye_temperature_from_the_elastic_constants_in_K": 368, "least_lattice_thermal_conductivity_at_300_K_by_Cahill's_model_in_W/(m_K)": 0.82, "lattice_thermal_conductivity_at_300_K_by_Slack's_formula_in_W/(m_K)": 7.1}, "notes_on_the_results": {"notes": ["Sound, from the elastic constants by the DFT code's BLYP: in a polycrystal 4.90 km/s lengthwise and 2.89 in shear, from a bulk modulus of 82.7 GPa, a shear modulus of 53.6 GPa and a density of 6.42 g/cm³. Its acoustic impedance is 31.4 MRayl.", "The three waves' speeds in km/s are 4.80, 3.22 and 3.11 along a; 4.35, 3.11 and 3.11 along c. Over all directions they range from 2.50 to 5.16.", "Debye temperature: 368 K, from a mean speed of 3.19 km/s, which is over the single crystal's directions and weights the slowest waves most.", "Cahill's model gives 0.82 W/(m K) at 300 K for the conductivity that its lattice would have as a glass, which is roughly the least that it could have.", "Slack's formula gives 7.1 W/(m K) at 300 K, for 16 atoms in the primitive cell and a Grüneisen parameter of 1.42, which is only guessed from Poisson's ratio, 0.23. No scattering of phonons was calculated."]}, "run_times": {"this_calculation": ["BLYP relaxation in a fixed cell for the elastic constants, 4 runs (16 atoms, 192 k-points, 4 steps): 15 to 46 s each on 16 vCPUs, summing to 2.2 min."]}}